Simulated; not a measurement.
{"formula": "Li2MnI5", "space_group": "Cm", "property": "relaxed structure and formation energy", "method": {"name": "r²SCAN+U+rVV10 (U = 1.7 eV on Mn)", "program": "dft", "known_error": "On oxides and halides with a U in our tests, it missed measured formation enthalpies by 0.03 eV per atom and volumes by 2% on average. Its competing phases and elements may have used any of our builds. Put on one zero, their energies agreed within 0.13 meV per atom in nine of ten, but about one magnetic run in fifty ended in another state."}, "notes": ["A learned potential took the relaxation's first steps, and DFT finished it. No distortion of lower symmetry was looked for, except any that an order of spins or orbitals brings, so the crystal may be unstable against one.", "The values with spin–orbit coupling rest on a further run, with no atom moved and the spins started along c. All the others leave it out.", "The hull is built from a list of measured and predicted phases of these elements, in the same method. Most of those were relaxed by a learned potential and then loosely by DFT, which in a few left the potential's cell as it was.", "The energies of the metals with a U, and of O₂, F₂ and Cl₂, each have a shift that is fitted to measured formation enthalpies.", "A label such as I1 counts that element's sites, in the structure's order.", "The formation energy is relative to bcc Li, Mn's fitted energy and solid I₂.", "Our list of phases has no other structure of this formula, so none was compared.", "Its gap is called direct or indirect in the zone of the magnetic cell, which is twice as large as the crystal's primitive cell and folds its bands.", "In our tests on five chlorides and bromides, the gap in r²SCAN with a U was up to 1.5 eV too narrow.", "With spin–orbit coupling a gap in r²SCAN+U+rVV10 is usually too narrow, so it needn't be nearer the real one than the gap without.", "r²SCAN+U+rVV10 can choose the wrong magnetic order, or give one to a crystal that really has none."], "caution": "Some of these results are doubtful; see the notes after them.", "structure": {"cell": {"a": 11.365, "b": 9.051, "c": 6.687, "beta": 127.42}, "sites": [["Li", "4b", 0, 0.2087, 0], ["Mn", "2a", 0.1983, 0, 0.8025], ["I", "2a", 0.1909, 0, 0.374], ["I", "2a", 0.4976, 0, 0.1609], ["I", "2a", 0.906, 0, 0.5978], ["I", "4b", 0.2027, 0.2956, 0.8733]], "relaxed_in": "r²SCAN+U+rVV10 (U = 1.7 eV on Mn)", "before_relaxation": {"source": "a calculated one from the Alexandria database", "space_group": "Cm", "cell": {"a": 11.501, "b": 9.324, "c": 6.926, "beta": 126.87}, "sites": [["Li", "4b", 0, 0.2066, 0], ["Mn", "2a", 0.1978, 0, 0.7943], ["I", "2a", 0.1714, 0, 0.3674], ["I", "2a", 0.4898, 0, 0.1188], ["I", "2a", 0.9165, 0, 0.6234], ["I", "4b", 0.2038, 0.2821, 0.8673]]}}, "values": {"formation_energy_eV_per_atom": -0.901, "energy_above_hull_meV_per_atom": 100, "band_gap_eV": 0.13, "gap_is_direct": false, "least_direct_gap_eV": 0.17, "density_g_per_cm3": 4.28, "volume_Å3_per_atom": 34.14, "magnetic_order": "antiferromagnetic", "kind_of_order_is_decided_in_this_method": false, "net_moment_μB_per_formula_unit": 0.0, "formation_energy_with_spin_orbit_eV_per_atom": -0.891, "band_gap_with_spin_orbit_eV": 0.0, "dimensions_of_bonding": 3, "is_polar": true, "nearest_neighbours_Å": {"Mn–I": 2.71, "Li–I": 2.82}, "neighbours": {"Li": "5 I at 2.82 to 3.00 Å [LiI₅ square pyramid]", "Mn": "5 I (2 at 2.71, 2 at 2.72 and 1 at 2.81 Å) [MnI₅ square pyramid]", "I1": "1 Mn at 2.81 Å and 2 Li at 2.82 Å", "I2": "1 Mn at 2.72 Å and 2 Li at 2.85 Å", "I3": "1 Mn at 2.72 Å and 2 Li at 2.91 Å", "I4": "1 Mn at 2.71 Å and 2 Li at 2.94 and 3.00 Å"}, "shortest_distances_of_other_pairs_Å": {"Li–Mn": 3.74, "Li–Li": 3.78}, "lowest_mixture_of_other_formulas": [{"formula": "LiI", "space_group": "Fm-3m", "share_of_atoms": 0.5, "formation_energy_eV_per_atom": -1.365, "structure_is_from": "the Materials Project"}, {"formula": "MnI2", "space_group": "P-3m1", "share_of_atoms": 0.375, "formation_energy_eV_per_atom": -0.848, "structure_is_from": "the Materials Project"}, {"formula": "I2", "share_of_atoms": 0.125}], "energy_above_that_mixture_meV_per_atom": 100}, "notes_on_the_results": {"notes": ["Through its 5 I, Li shares edges with 1 Li and 2 Mn, and corners with 3 Li (Li–I–Li 135 to 149°) and 1 Mn. Through its 5 I, Mn shares edges with 4 Li, and corners with 2 Li.", "The magnetic order is undecided, since the lowest states are too close to rank with confidence.", "Occupations of the d shells' natural orbitals, out of 1 for each spin, with U = 1.7 eV on Mn: Mn, majority 1.00 × 3, 0.99, 0.85 and minority 0.22, 0.10, 0.05 × 2, 0.04.", "The electrons with a U may settle in several states, and this is the lowest that a search found in this cell.", "With spin–orbit coupling any gap is at most 0.05 eV."]}, "run_times": {"relaxation_and_ground_state": ["The learned potential PET-OMat, first guess at the structure, which DFT may not use (8 atoms): 7 s on 4 vCPUs (Intel Xeon).", "r²SCAN+U+rVV10 single point, 5 runs (8 atoms, spin-polarised): from 17 s (36 k-points) to 30 s (80 k-points, light settings) on 4 vCPUs (Intel Xeon), summing to 2.0 min.", "r²SCAN+U+rVV10 single point, 13 runs (spin-polarised): from 7 s (16 atoms, 45 k-points, light settings) to 53 s (16 atoms, 180 k-points) on 16 vCPUs, summing to 5.2 min.", "r²SCAN+U+rVV10 search for the lowest filling of the orbitals, 2 runs (spin-polarised, light settings): 28 s (8 atoms, 12 k-points) and 39 s (16 atoms, 6 k-points) on 4 vCPUs (Intel Xeon).", "r²SCAN+U+rVV10 relaxation, 3 runs (spin-polarised): from 30 s (8 atoms, 75 k-points, 7 steps) to 40 s (16 atoms, 40 k-points, 4 steps) on 16 vCPUs (Intel Xeon), summing to 1.7 min.", "r²SCAN+U+rVV10 single point with band energies, 3 runs (16 atoms, spin-polarised): from 24 s (32 k-points, bands at 13 k-points) to 3.2 min (180 k-points, bands at 154 k-points) on 16 vCPUs (Intel Xeon), summing to 6.2 min.", "r²SCAN+U+rVV10+SOC single point with band energies (16 atoms, 32 k-points, bands at 13 k-points): 77 s on 16 vCPUs (Intel Xeon).", "Together these used 4.0 vCPU-hours."]}}